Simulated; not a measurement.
{"fragment": "Cl2", "formula": "Cl2", "face": "CoAl(110)", "about": "Part of a network of reactions for the thermal atomic layer deposition of CoAl on itself. The slab was cut from the crystal at rev-vdW-DF2's lattice (a = 2.839 Å), and is 6.2 Å thick, with its lowest 50% of atoms held and Al and Co outermost. It's the face that NiAl and RhAl have lowest in rev-vdW-DF2, and its surface energy is 5% above that of CoAl's own lowest, (210), at the middle of the film's range of chemical potentials. In rev-vdW-DF2's tests of this slab with Cl, CO and an adatom, a finer k-mesh than the energies' moved an energy of adsorption by up to 0.02 eV (0.8%), a wider cell (where the site was the same) by 0.006 eV (0.3%), and more held layers by 0.04 eV (1.9%), where the percentages are of those energies' mean size. The clean slab has no moment in rev-vdW-DF2, but r²SCAN+rVV10 has a magnetic state that is 41 meV an atom lower, which isn't used.", "method": "Plane-wave PAW DFT. rev-vdW-DF2 made the structures and vibrations, from starts that learned potentials proposed, and r²SCAN+rVV10, optB88-vdW and RPBE are single points on those structures. optB88-vdW is close kin to rev-vdW-DF2, so their agreement shows little, and RPBE has no dispersion, so it binds large fragments too weakly. A star marks what is adsorbed. Each fragment is alone in its cell on a clean face, where a film that grows is crowded and rough. Energies are electronic, with no zero-point energy unless they say so. The slab is Al32Co32, with its lowest 32 atoms held, in a cell of 0.91 nm² by 22.5 Å, with a dipole correction. Its k-mesh is 2×2 shifted for structures and 3×3 shifted for energies, which are extrapolated from a Gaussian smearing of 0.2 eV. Each energy had a search for lower electronic states. rev-vdW-DF2's also tested for a magnet, and the other methods have spin only where it found one. Free molecules and solids were relaxed in rev-vdW-DF2 too, in cells and meshes of their own, and each method has one cutoff for them and the slab. Atoms count as bonded within 1.22 times the sum of their covalent radii plus 0.1 Å, and hollows of different stacking aren't told apart. Wavenumbers are with the slab held still, so by the reduced mass the stretch of a bond to one of its atoms is too low, by up to about half where that atom is much the lighter.", "search": "The learned potential PET-MAD relaxed 40 starts, which were made by docking it at random sites. Another learned potential relaxed 48 more starts. DFT relaxed 3 of the proposed structures.", "known_errors": ["Against 9 binding energies of H, O and small molecules on Ru, Rh and Ir, derived from measurements, the mean absolute error was 0.33 eV (29% of the mean size) in rev-vdW-DF2, 0.49 (43%) in r²SCAN+rVV10, 0.33 (29%) in optB88-vdW and 0.29 (25%) in RPBE. In rev-vdW-DF2, all of them were too strong. RPBE's error is mostly that of NH₃ and two alkanes, which it binds too weakly or not at all. In rev-vdW-DF2, 7 differences between them of over 0.2 eV (0.61 on average) were 25% off, and 100% had the right sign. So rev-vdW-DF2 missed our pass mark (0.2 eV and 25%, with differences under 50% off and 85% right in sign). Trends between faces are barely tested. No measured case had a halogen, a precursor or a large ligand, or was on Mo or a compound.", "A random 75 early fragments were searched again, about three times as hard and from another seed. In rev-vdW-DF2 that found a state over 0.1 eV lower (3% of a mean formation energy) in 6 of them, by at most 0.8 eV. The larger ones among them had had about 50 to 65 starts on PET-MAD, where later ones have 112."], "first_starts_that_became_something_else_on_PET-MAD": {"2 Cl*": 40}, "outcome": "No minimum was found in which it stays whole. In rev-vdW-DF2 the lowest of its starts relaxed to 2 Cl*.", "run_times": ["a search for a fragment's poses with the learned potential PET-MAD (66 atoms): 200 s on 16 vCPUs (Intel Xeon).", "relaxations with a learned potential, and not DFT (66 atoms): 8 s on one shared H100.", "rev-vdW-DF2 relaxation of a slab, 4 runs (64 to 66 atoms): 17 to 142 s each on 16 vCPUs (AMD EPYC).", "rev-vdW-DF2 single point on a slab, with a search for lower electronic states, 2 runs (64 atoms): 11 to 186 s each on 16 vCPUs (AMD EPYC).", "r²SCAN+rVV10 single point on a slab, with a search for lower electronic states (64 atoms): 62 s on 16 vCPUs (AMD EPYC).", "optB88-vdW single point on a slab, with a search for lower electronic states (64 atoms): 23 s on 16 vCPUs (AMD EPYC).", "RPBE single point on a slab, with a search for lower electronic states (64 atoms): 15 s on 16 vCPUs (AMD EPYC)."]}